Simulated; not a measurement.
{"material": "amorphous Ta₀.₆Ge₀.₄O₂.₃ on Ge", "family": "amorphous insulators on silicon, germanium and other cubic channels", "design": {"channel": "Ge", "host": "Ta", "guest": "Ge", "share": 0.4, "nitrogen": 0}, "what": "one cell of amorphous Ta₀.₆Ge₀.₄O₂.₃", "formula": "Ta18Ge12O69", "method": "Quenched from the melt with the learned potential PET-MAD, which also gave the vibrations, and relaxed with its cell in r²SCAN (our DFT code). The gap with vibrations is from one snapshot, so its difference from the gap at rest is noisy. A gap is at Γ. It passes over one filled level for every 20 anions, and up to as many empty ones that are spread over fewer than ten atoms. The optical permittivity is from r²SCAN in VASP.", "check_against_measurements": {"summary": "This method failed its check, against internal photoemission from one group on 12 channels and photoemission from seven groups on silicon. Between channels, a change in the insulator's conduction edge over the channel's valence edge was 0.68 eV off (root mean square), where 0.5 was allowed and predicting no change gives 0.70. A change of insulator was 0.69 eV off for electrons, against 0.64, and 0.87 for holes, against 0.92. Without silica, both were about twice as far off as predicting no change. Against internal photoemission, the conduction edges of insulators other than silica lay 0.5 eV too low on silicon, on average, and 0.5 eV too high on germanium. Barriers for holes were 0.7 eV too high on average, and Al₂O₃'s and HfO₂'s on silicon 0.9 to 2.3 eV too high. Nine of the alloy channels weren't compared, SiGe among them. The channel's gap, which the barrier for electrons subtracts, is unchecked, as are the density, the permittivity and the bonds.", "properties": {}}, "caveats": ["By our own rule, a cell is partly crystallised if its cations' strongest Bragg peak is over half a perfect crystal's. Glassy ones have 0.15 to 0.4 of it, and some lie between.", "The hybrid's gaps of these glasses can miss those of real films by about 2 eV either way. Silica's is 9.9 eV against a measured 8.9 (Afanas'ev and Stesmans, 2000)."], "quench_ps": 14.1, "partly_crystallised": false, "density_g_cm3": 5.764, "optical_permittivity_zz": 3.436, "gap_ev": {"r2scan": 4.13, "hse06": 5.11, "dielectric_dependent_pbe0": 6.269, "dielectric_dependent_pbe0_with_vibrations": 6.358}, "cations": {"Ge": {"anions_around": 4.083, "median_bond_angstrom": 1.752}, "Ta": {"anions_around": 5.722, "median_bond_angstrom": 1.965}}, "largest_force_left_ev_angstrom": 0.021, "structure_from_learned_potential": {"lattice_angstrom": [[11.463, 0.0, 0.0], [0.0, 11.463, 0.0], [0.0, 0.0, 11.463]], "sites_fractional": [["Ge", 0.7967, 0.9669, 0.3129], ["Ge", 0.3508, 0.2075, 0.3388], ["Ge", 0.9089, 0.429, 0.9262], ["Ta", 0.9653, 0.7135, 0.0306], ["Ta", 0.3193, 0.7322, 0.7019], ["O", 0.5685, 0.3363, 0.8361], ["O", 0.8082, 0.2129, 0.7747], ["Ta", 0.0439, 0.0316, 0.1574], ["O", 0.3876, 0.2402, 0.481], ["O", 0.2006, 0.8726, 0.6896], ["O", 0.5915, 0.9212, 0.6133], ["O", 0.9427, 0.0012, 0.2855], ["O", 0.2198, 0.1082, 0.5995], ["Ge", 0.1791, 0.9824, 0.8047], ["O", 0.7143, 0.0564, 0.2195], ["O", 0.3024, 0.0671, 0.8319], ["O", 0.3836, 0.9636, 0.4914], ["O", 0.3546, 0.5295, 0.4835], ["O", 0.1341, 0.2992, 0.7018], ["O", 0.8015, 0.4936, 0.4022], ["O", 0.5554, 0.1349, 0.0505], ["O", 0.9931, 0.3925, 0.3495], ["Ge", 0.8056, 0.8437, 0.8945], ["O", 0.4294, 0.7358, 0.5511], ["Ta", 0.2655, 0.2684, 0.598], ["O", 0.346, 0.7154, 0.0637], ["Ta", 0.6027, 0.1801, 0.1954], ["Ta", 0.5045, 0.5627, 0.5372], ["O", 0.0157, 0.7372, 0.4226], ["O", 0.6763, 0.8092, 0.82], ["O", 0.4778, 0.136, 0.2847], ["O", 0.1013, 0.184, 0.1699], ["O", 0.9566, 0.064, 0.0249], ["O", 0.9498, 0.8384, 0.6411], ["O", 0.1332, 0.6746, 0.019], ["Ta", 0.6719, 0.4504, 0.2943], ["Ta", 0.9579, 0.4659, 0.2105], ["O", 0.4522, 0.5404, 0.9264], ["O", 0.0371, 0.5209, 0.5477], ["O", 0.333, 0.1883, 0.0438], ["Ta", 0.2976, 0.5851, 0.9789], ["O", 0.3023, 0.312, 0.2447], ["O", 0.5631, 0.4556, 0.4201], ["O", 0.4099, 0.5835, 0.6942], ["Ta", 0.9152, 0.4259, 0.5006], ["Ta", 0.2122, 0.2937, 0.101], ["Ta", 0.7085, 0.3429, 0.7378], ["O", 0.982, 0.6386, 0.2109], ["Ta", 0.0744, 0.8046, 0.5625], ["O", 0.3733, 0.9353, 0.0292], ["O", 0.2672, 0.4558, 0.0716], ["Ge", 0.497, 0.8662, 0.5059], ["O", 0.6327, 0.6656, 0.4897], ["O", 0.202, 0.7761, 0.2373], ["O", 0.8118, 0.7972, 0.0422], ["O", 0.5408, 0.0263, 0.8471], ["O", 0.1963, 0.375, 0.4958], ["Ta", 0.2209, 0.8333, 0.0741], ["Ta", 0.9172, 0.1269, 0.8742], ["O", 0.2576, 0.6746, 0.8349], ["O", 0.1257, 0.9309, 0.469], ["O", 0.6997, 0.2602, 0.3518], ["O", 0.91, 0.5458, 0.0298], ["O", 0.7826, 0.8149, 0.3149], ["O", 0.9364, 0.7575, 0.8722], ["Ge", 0.1467, 0.3717, 0.8316], ["O", 0.376, 0.3169, 0.7053], ["Ta", 0.7531, 0.1877, 0.4853], ["O", 0.9205, 0.2784, 0.9557], ["O", 0.7758, 0.4395, 0.8554], ["O", 0.1992, 0.9824, 0.15], ["O", 0.167, 0.8913, 0.9246], ["O", 0.0628, 0.3952, 0.1188], ["O", 0.6578, 0.2322, 0.6051], ["O", 0.5556, 0.8472, 0.3656], ["O", 0.0328, 0.8511, 0.1048], ["O", 0.5744, 0.4644, 0.662], ["O", 0.2756, 0.455, 0.8409], ["Ta", 0.4156, 0.0685, 0.9591], ["Ge", 0.0974, 0.6932, 0.3023], ["Ge", 0.1929, 0.5301, 0.4906], ["O", 0.8993, 0.2523, 0.5079], ["O", 0.1655, 0.5638, 0.3442], ["O", 0.0508, 0.0708, 0.7949], ["O", 0.2389, 0.104, 0.3523], ["O", 0.0306, 0.47, 0.8431], ["O", 0.156, 0.2719, 0.9428], ["O", 0.7632, 0.0274, 0.4516], ["Ge", 0.5679, 0.9031, 0.7651], ["Ge", 0.2451, 0.0201, 0.4777], ["O", 0.8192, 0.9934, 0.8622], ["Ge", 0.6592, 0.7322, 0.3532], ["O", 0.8094, 0.4238, 0.6291], ["Ta", 0.4499, 0.4427, 0.7909], ["O", 0.1966, 0.6706, 0.5842], ["O", 0.5883, 0.3469, 0.1886], ["O", 0.434, 0.8262, 0.7699], ["O", 0.6495, 0.6122, 0.2563], ["O", 0.8059, 0.4125, 0.1883]]}, "structure_after_r2scan": {"lattice_angstrom": [[10.973, 0.15, 0.061], [0.15, 11.06, -0.035], [0.061, -0.035, 12.426]], "sites_fractional": [["Ge", 0.7904, 0.9592, 0.3218], ["Ge", 0.3046, 0.1912, 0.3317], ["Ge", 0.9039, 0.4431, 0.9262], ["Ta", 0.9726, 0.7233, 0.0218], ["Ta", 0.3115, 0.7294, 0.7099], ["O", 0.6024, 0.3224, 0.81], ["O", 0.8625, 0.2381, 0.7715], ["Ta", 0.0445, 0.0272, 0.1561], ["O", 0.348, 0.2571, 0.4513], ["O", 0.2255, 0.8827, 0.7175], ["O", 0.5769, 0.9246, 0.6252], ["O", 0.9304, 0.0014, 0.2682], ["O", 0.2155, 0.1404, 0.5966], ["Ge", 0.1971, 0.9865, 0.8229], ["O", 0.6797, 0.0213, 0.237], ["O", 0.3205, 0.0776, 0.8474], ["O", 0.3662, 0.9675, 0.4975], ["O", 0.3297, 0.4879, 0.5326], ["O", 0.1437, 0.3342, 0.7004], ["O", 0.7769, 0.3973, 0.4246], ["O", 0.563, 0.1316, 0.0645], ["O", 0.9763, 0.4575, 0.3316], ["Ge", 0.8168, 0.8647, 0.8919], ["O", 0.4193, 0.7263, 0.5634], ["Ta", 0.265, 0.3028, 0.5849], ["O", 0.3696, 0.7063, 0.0351], ["Ta", 0.5752, 0.1597, 0.2123], ["Ta", 0.5077, 0.5514, 0.5536], ["O", 0.031, 0.7868, 0.372], ["O", 0.7031, 0.8129, 0.8074], ["O", 0.4326, 0.1107, 0.2754], ["O", 0.0935, 0.1856, 0.1662], ["O", 0.9689, 0.0657, 0.0263], ["O", 0.8856, 0.8074, 0.58], ["O", 0.1438, 0.6731, 0.0082], ["Ta", 0.6476, 0.4212, 0.3099], ["Ta", 0.936, 0.4815, 0.1888], ["O", 0.4697, 0.53, 0.9084], ["O", 0.0122, 0.5898, 0.5076], ["O", 0.3331, 0.1962, 0.0347], ["Ta", 0.3075, 0.5758, 0.9627], ["O", 0.2721, 0.3019, 0.2377], ["O", 0.5354, 0.4516, 0.4308], ["O", 0.4169, 0.5704, 0.6995], ["Ta", 0.9427, 0.4249, 0.4861], ["Ta", 0.2074, 0.2935, 0.0952], ["Ta", 0.7509, 0.3547, 0.7227], ["O", 0.9961, 0.6472, 0.1943], ["Ta", 0.0284, 0.7758, 0.5261], ["O", 0.393, 0.934, 0.0302], ["O", 0.2675, 0.4524, 0.0611], ["Ge", 0.4833, 0.8664, 0.5244], ["O", 0.6393, 0.6516, 0.5077], ["O", 0.23, 0.7512, 0.207], ["O", 0.8155, 0.8168, 0.0281], ["O", 0.5565, 0.0158, 0.855], ["O", 0.1282, 0.3966, 0.504], ["Ta", 0.2414, 0.8324, 0.0686], ["Ta", 0.94, 0.1464, 0.8925], ["O", 0.2505, 0.6501, 0.8273], ["O", 0.1044, 0.9291, 0.5337], ["O", 0.6722, 0.2314, 0.341], ["O", 0.8924, 0.5581, 0.03], ["O", 0.7835, 0.8021, 0.336], ["O", 0.9557, 0.774, 0.8751], ["Ge", 0.1535, 0.3553, 0.8367], ["O", 0.3945, 0.3168, 0.6788], ["Ta", 0.7761, 0.2089, 0.4679], ["O", 0.8823, 0.2959, 0.9714], ["O", 0.7942, 0.4725, 0.829], ["O", 0.212, 0.9799, 0.1534], ["O", 0.1815, 0.8951, 0.935], ["O", 0.0501, 0.3959, 0.1157], ["O", 0.7052, 0.2374, 0.5984], ["O", 0.5498, 0.842, 0.397], ["O", 0.0438, 0.8517, 0.1019], ["O", 0.6016, 0.4634, 0.6563], ["O", 0.3008, 0.41, 0.8562], ["Ta", 0.4379, 0.0692, 0.9641], ["Ge", 0.1157, 0.6944, 0.2841], ["Ge", 0.185, 0.5523, 0.4969], ["O", 0.9421, 0.2473, 0.4819], ["O", 0.2032, 0.5928, 0.3618], ["O", 0.0631, 0.0712, 0.8038], ["O", 0.194, 0.0868, 0.3703], ["O", 0.0478, 0.4736, 0.8706], ["O", 0.1193, 0.2497, 0.9375], ["O", 0.7813, 0.0398, 0.4443], ["Ge", 0.5732, 0.8945, 0.7653], ["Ge", 0.2175, 0.0255, 0.5005], ["O", 0.8263, 0.0205, 0.8698], ["Ge", 0.6575, 0.7217, 0.3807], ["O", 0.8581, 0.4343, 0.6184], ["Ta", 0.4676, 0.4279, 0.7834], ["O", 0.1845, 0.6833, 0.5939], ["O", 0.5482, 0.3364, 0.2117], ["O", 0.4471, 0.8015, 0.7765], ["O", 0.6492, 0.598, 0.2932], ["O", 0.7804, 0.4163, 0.2022]]}, "run_times": ["r²SCAN and HSE06 on the channel's crystal in our DFT code (8 atoms): 44 s on 16 vCPUs (Intel Xeon).", "melt, quench and vibrations of the glass with PET-MAD, 6 runs (99 atoms): 1,919 to 2,270 s each on 4 vCPUs (AMD EPYC).", "r²SCAN relaxation of the glass in our DFT code, 6 runs (99 atoms): 188 to 647 s each on 16 vCPUs (AMD EPYC, Intel Xeon).", "levels of the glass in our DFT code, once with HSE06 and twice with dielectric-dependent PBE0, 6 runs (99 atoms): 262 to 554 s each on 16 vCPUs (AMD EPYC, Intel Xeon).", "melt and quench of the insulator on the channel with PET-MAD, 10 runs (236 atoms): 739 to 1,341 s each on 16 vCPUs (AMD EPYC, Intel Xeon).", "r²SCAN relaxation of the stack in our DFT code, 10 runs (236 atoms): 302 to 1,204 s each on 16 vCPUs (AMD EPYC, Intel Xeon)."]}